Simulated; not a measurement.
{"formula": "MgGa2GeN4", "space_group": "I-42m", "property": "point defect", "of": {"defect": "Zn on Ga's site"}, "method": {"name": "r²SCAN supercell at one k-point, searched from several starting structures in PBEsol, corrected for its size, and set against HSE06's band edges", "program": "VASP 6.6.1, with our DFT code for the band edges and the permittivity, and pydefect 0.10.1 for the correction", "known_error": "Twenty-four acceptors' levels were 0.26 eV from measured ones on average, and mostly too deep, and localised holes were up to 0.8 eV too deep; formation energies were 0.5 eV off for Schottky and Frenkel pairs, nearly all in halides, and a like calculation of neutral oxygen vacancies was 0.8 eV off."}, "notes": ["Charges from +1 to −1 were calculated, in a supercell of 80 atoms whose images lie 9.9 Å apart. There, at one mean-value k-point, away from Γ, VASP relaxed nine defect structures with PBEsol, and then, with r²SCAN, the best at each charge that the defect held. A relaxation stops, often at its first step in the second functional, once it is predicted to gain under 4 meV more in the first or 8 meV in the second, and that gain is counted. One that runs out of steps may have up to 50 meV left. The size correction (after Kumagai and Oba) uses a static permittivity of 9.1 to 9.7 by axis.", "The remaining notes are on the crystal's structure and ground state.", "The gap in r²SCAN is typically 20 to 30% too narrow, by our tests."], "caution": "Some of these results are doubtful; see the notes after them.", "structure": {"cell": {"a": 4.574, "c": 8.815}, "sites": [["Mg", "2a", 0, 0, 0], ["Ga", "4d", 0, 0.5, 0.25], ["Ge", "2b", 0, 0, 0.5], ["N", "8i", 0.2319, 0.2319, 0.3742]], "relaxed_in": "r²SCAN", "starting_structure": "a calculated one from the Alexandria database"}, "values": {"host_band_gap_eV": 3.43, "stable_charges": [0, -1], "further_charges_may_be_stable": true, "transition_levels": [{"charges": "0/-1", "above_valence_band_eV": 0.75, "below_conduction_band_eV": 2.67, "kind": "hole localised at the defect"}], "formation_energy_with_fermi_level_at_valence_band_top_eV": {"0": 2.52, "-1": 3.27}, "formation_energy_with_fermi_level_in_mid_gap_eV": 1.56, "growth_for_these_energies": {"favours_the_defect": "most", "chemical_potentials_from_elements_at_0_K_eV": {"Zn": 0.0, "Ga": -0.28}, "in_equilibrium_with": ["the phases into which the crystal would decompose, in its place", "N₂ gas at 1000 K and 1 bar", "elemental Zn", "solid GaN from the Materials Project"]}, "unpaired_electrons": {"0": 1, "-1": 0}}, "ground_state": {"method": "r²SCAN", "program": "our DFT code", "energy_above_hull_meV_per_atom": 24, "magnetic_order": "none"}, "notes_on_the_results": {"notes": ["Aligned by the mean electrostatic potential, HSE06's valence-band top lies 0.57 eV below r²SCAN's, and its conduction-band bottom 0.24 eV above r²SCAN's, whose gap is 2.62 eV with the supercell's settings. Unless it is said below, a deep level stays put while those edges move, so its depth changes by that edge's shift.", "At the level (0/−1) the hole is localised on and around one N (one with 1 Ga, 1 Ge, 1 Mg and 1 Zn neighbours). Its energy is taken from the orbital that it empties, in the distorted cell with that orbital filled, since r²SCAN would spread it out, and moves with the valence-band top from r²SCAN to HSE06. In our tests holes that spread this far over their neighbours came out 0.2 to 0.3 eV too deep in a cell of the usual size. It isn't known whether the defect can turn positive, since no starting structure put a second hole into the first one's distortion.", "At a charge of −1, it has 4 N at 2.02 Å, where Ga had 4 N at 1.96 Å. At a charge of 0 the defect has the localised hole. 31% of its orbital is on one N, with 16% on one Zn and 20% in all on two more N nearby. The first N's bond to Ge, of 1.84 Å, lengthens by 0.04 Å, its bond to Ga, of 1.92 Å, lengthens by 0.03 Å, its bond to Mg, of 2.02 Å, lengthens by 0.05 Å, and its bond to Zn, of 2.02 Å, lengthens by 0.02 Å.", "These energies put the crystal 24 meV per atom above its competing phases of other formulas, which is within the functional's error, so it is taken as level with them, which narrows the chemical potentials' range or fixes them.", "The following capture's numbers are only for information, and aren't settled, since the carrier is loosely trapped, and in GaN such a one's emission came out 0.8 eV too low. At a charge of 0 the defect can capture an electron from the conduction-band bottom, which frees 2.68 eV. The atoms then move, by 0.9 amu^½ Å in mass-weighted distance, and give 0.33 eV to phonons, so the emission peaks at 2.35 eV. Of that relaxation, 0.16 eV is the correction for the cell's size, mostly for the ions' polarisation beyond it. The motion and its forces are only those within the cell. By the forces that set off that motion, the phonons' mean energy is 68 meV, and so the Huang–Rhys factor is 4.8. That makes the band 0.35 eV wide at half its height in the cold, and 0.38 eV at 300 K. The two states' parabolas cross 4.2 eV up, which is the classical barrier to capture without light. Any error in HSE06's gap passes into these energies.", "These further numbers aren't settled. A state at a charge of +1 isn't counted, since this method can't put a further, loosely held hole on the same footing as the trapped first one. If it is counted, then by r²SCAN's own states, at +1, 0 and −1, without the trapped one, (+1/−1) lies 0.35 eV above the valence-band top. A carrier in a wide orbital is counted from its band edge there, and moves with it from r²SCAN to HSE06. The energy of so spread a hole depends on the cell. At its one k-point, the perfect crystal's highest filled level lies 0.13 eV below the valence-band top.", "N₂ is taken as no richer than at 1000 K and 1 bar, and all else is at 0 K. With the Fermi level less than 0.15 eV below the conduction-band bottom its energy is below zero, so it would form until it had pushed the Fermi level back.", "Only the nearest neighbours are listed, so longer bonds may be left out. HSE06 often makes so wide a gap too narrow, by a few tenths of an eV or, in the widest, by over 2 eV, so levels may lie further from one edge or both than is given, and one just inside the true gap may be missed. The edges' error also passes into the formation energies of charged states, and of those with a shallow or localised carrier."]}, "run_times": {"this_property": ["Our DFT code, r²SCAN single point (8 atoms, 5×5×5 k-mesh): 6 s on 4 vCPUs (AMD EPYC).", "Our DFT code, HSE06 single point with band energies (8 atoms, 5×5×5 k-mesh, bands at 1 k-point): 22 s on 16 vCPUs (AMD EPYC).", "Our DFT code, r²SCAN single point with band energies (8 atoms, 245 k-points, bands at 4 k-points): 7 s on 4 vCPUs (AMD EPYC).", "Our DFT code, r²SCAN DFPT Γ-point phonons, permittivity and Born charges with their ground state (8 atoms, 147 k-points, further k-points of its own for the field's response): 18 s on 16 vCPUs (AMD EPYC).", "pydefect, finite-size charge corrections, 12 runs: 2 to 4 s each on 4 vCPUs (AMD EPYC), summing to 35 s.", "Its runs, timed or not, include those on the perfect crystal, and any on an element, but not those behind its hull of competing phases."]}}